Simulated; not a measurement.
{"formula": "CsRbNpS3", "space_group": "C2/c", "property": "effective masses", "method": {"name": "r²SCAN+rVV10 without spin–orbit coupling or phonons, as the bare bands' conductivity masses, averaged over each edge's carriers at 300 K", "program": "The DFT code and BoltzTraP2 26.3.1"}, "notes": ["A carrier's mass is the harmonic mean over directions.", "The distance to the next band is the least at one k-point, among the states within 0.1 eV of the edge.", "A density-of-states mass is that of one band with both spins which would hold as many carriers.", "The moments are held in their order, which a real crystal may have lost at 300 K. Another order, even of nearly the same energy, can halve or double a heavy mass.", "In reality an actinide's 5f bands are much changed by spin–orbit coupling and by correlation, which are left out, so the figures for any edge that is made of them are only a rough guide.", "Coordinates of k are in the reciprocal axes of the conventional cell.", "The remaining notes are on the crystal's structure and ground state.", "A partly filled 5f shell has several states in r²SCAN, and a calculation can end in one that is up to 0.1 eV per atom above the lowest, with another gap and another ranking of the magnetic orders.", "The ground state's moments on neptunium are the spins alone, without the orbital moments that spin–orbit coupling brings. The real moments on neptunium, and their order, may be quite different, or they may vanish.", "r²SCAN puts the filled 5f levels of neptunium too high and the empty ones too low, so the real gap may be much wider than r²SCAN's.", "r²SCAN+rVV10 can choose the wrong magnetic order, or give one to a crystal that really has none."], "caution": "Some of these results are doubtful; see the notes after them.", "values": {"electron_mass_mₑ": 9.4, "electron_masses_by_direction_mₑ": {"at 8° from c": 4.2, "along b": 20, "at 8° from the normal to the bc plane": 32}, "electron_density_of_states_mass_mₑ": 7.0, "effective_density_of_conduction_states_at_300_K_per_cm3": 4.6e+20, "conduction_bottom_at": "near k = (0.26, 1, 0.18)", "distance_to_the_next_conduction_band_of_its_spin_eV": 0.05, "distance_to_the_conduction_bottom_of_the_other_spin_eV": 1.14, "hole_mass_mₑ": 6.1, "hole_masses_by_direction_mₑ": {"at 3° from c": 2.8, "along b": 13, "at 3° from the normal to the bc plane": 19}, "hole_density_of_states_mass_mₑ": 5.3, "effective_density_of_valence_states_at_300_K_per_cm3": 3.1e+20, "valence_top_at": "near k = (0.58, 0, −0.37)", "distance_to_the_next_valence_band_of_its_spin_eV": 0.0, "distance_to_the_valence_top_of_the_other_spin_eV": 0.72}, "structure": {"cell": {"a": 7.63, "b": 15.776, "c": 7.261, "beta": 103.45}, "sites": [["Cs", "4e", 0, 0.2499, 0.25], ["Rb", "4e", 0, 0.5871, 0.25], ["Np", "4e", 0, 0.947, 0.25], ["S", "4e", 0, 0.787, 0.25], ["S", "8f", 0.2132, 0.0452, 0.5068]], "relaxed_in": "r²SCAN+rVV10", "starting_structure": "a calculated one from the Alexandria database"}, "ground_state": {"method": "r²SCAN+rVV10", "program": "dft", "energy_above_hull_meV_per_atom": 96, "magnetic_order": "ferromagnetic", "kind_of_order_is_decided_in_this_method": false}, "notes_on_the_results": {"notes": ["HSE06 puts the conduction bottom at zone-boundary point k = (0, 1, 0), so the electrons' masses may differ from these.", "The gap of these bands, 0.86 eV, is well under HSE06's, 2.18, so their edges may be other states than the real ones, or have other shapes.", "The remaining notes are on the crystal's structure and ground state.", "The magnetic order is undecided, since the lowest states are too close to rank with confidence."], "on_the_method": {"known_error": "We have no test on magnets or on bands as narrow as its electrons' and holes', whose masses depend strongly on the functional, and whose real carriers often hop as small polarons."}}, "run_times": {"this_property": ["r²SCAN+rVV10 single point with band energies, 7 runs (12 atoms, 96 k-points, spin-polarised): from 50 s (bands at 10 k-points) to 2.4 min (bands at 274 k-points) on 16 vCPUs, summing to 12 min.", "BoltzTraP2, band interpolation and Boltzmann transport (12 atoms, 9 bands, 556 irreducible k-points): 16 s on 4 vCPUs (AMD EPYC).", "Together these used 3.2 vCPU-hours."]}}